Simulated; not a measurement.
{"formula": "AgCuHgSiSe4", "space_group": "I-4", "property": "point defect", "of": {"defect": "P on Si's site"}, "method": {"name": "HSE06 supercell at one k-point, with the atoms held where r²SCAN left them after a search in PBEsol, and corrected for its size", "program": "VASP 6.6.1, with our DFT code for the band gap and the permittivities, and pydefect 0.10.1 for the correction", "known_error": "Twenty donors' levels were 0.13 eV from measured ones on average, but the eight deeper than 0.1 eV were 0.3 off and the worst 1.2."}, "notes": ["A shallow level's depth isn't the hybrid's own, since the model takes its mass and permittivity from the study in r²SCAN.", "The remaining notes are on the crystal's structure and ground state.", "r²SCAN puts Cu's and Ag's filled d levels too high, so such a compound's gap is typically 0.6 to 1.1 eV too narrow, and can close."], "caution": "Some of these results are doubtful; see the notes after them.", "values": {"host_band_gap_eV": 0.85, "stable_charges": [1, 0], "transition_levels": [{"charges": "+1/0", "above_valence_band_eV": 0.85, "below_conduction_band_eV": 0.0, "kind": "shallow donor"}]}, "structure": {"cell": {"a": 5.864, "c": 11.209}, "sites": [["Ag", "2a", 0, 0, 0], ["Cu", "2b", 0, 0, 0.5], ["Hg", "2c", 0, 0.5, 0.25], ["Si", "2d", 0, 0.5, 0.75], ["Se", "8g", 0.2034, 0.2641, 0.6251]], "relaxed_in": "r²SCAN", "starting_structure": "a calculated one from the Open Quantum Materials Database"}, "ground_state": {"method": "r²SCAN", "program": "our DFT code", "energy_above_hull_meV_per_atom": 8, "magnetic_order": "none"}, "notes_on_the_results": {"notes": ["Charges from +1 to −1 were calculated, in a supercell of 48 atoms whose images lie 10.8 Å apart. There, at one mean-value k-point, away from Γ, VASP relaxed ten defect structures with PBEsol, and then, with r²SCAN, the best at each charge that the defect held. A relaxation stops, often at its first step in the second functional, once it is predicted to gain under 4 meV more in the first or 8 meV in the second, and that gain is counted. One that runs out of steps may have up to 50 meV left. The size correction (after Kumagai and Oba) uses a static permittivity of 11.9 to 18.4 by axis, from our DFT code's perturbation theory with r²SCAN. That functional gives this crystal a direct gap of only 0.17 eV, so the permittivity is a rough one, from a coarse k-mesh that avoids the points of high symmetry.", "VASP then ran HSE06 on two of the defect's structures and on the perfect cell, with the atoms held. Those are the states that were stable in r²SCAN or might become so, and the hybrid hasn't tested any other charge. The valence-band top is the perfect cell's highest level, moved by r²SCAN's step from its k-point to the true top, and the gap of 0.8 eV is HSE06's by our DFT code. These values leave out spin–orbit coupling, which narrows the ground state's gap by 0.04 eV.", "As the Fermi level rises through the gap, the defect's charge goes from +1 to 0. (+1/0) is shallow: no deeper state of its electron was found, and a hydrogen-like model with a calculated band mass of 0.095 free-electron masses binds it by under 0.01 eV. No negative state was found to be stable in the gap.", "Counting from the valence-band top, the study from r²SCAN's energies, in the same gap, has (+1/0) shallow, under 0.01 eV from the conduction-band bottom by a hydrogen-like model.", "At a charge of +1, it has 4 Se at 2.27 to 2.29 Å, where Si had 4 Se at 2.30 Å.", "In HSE06 some of the charge is in a band at a charge of 0, so that state is left out.", "These further numbers aren't settled. A state at a charge of 0 isn't counted, since some of the charge is in a band. If it is counted, then by HSE06's own states, at +1 and 0, (+1/0) lies 0.39 eV inside the conduction band. The energy of so spread an electron depends on the cell. At its one k-point, the perfect crystal's lowest empty level lies 0.75 eV above the conduction-band bottom, and the electron gains up to 0.11 eV by exchange with itself.", "With so narrow a gap in r²SCAN the bands are far from parabolic, so the band mass is rough, and so is a shallow level's depth. Only the nearest neighbours are listed, so longer bonds may be left out."]}, "run_times": {"this_property": ["Our DFT code, r²SCAN single point (8 atoms, 4×4×4 k-mesh): 10 s on 4 vCPUs (AMD EPYC).", "Our DFT code, HSE06 single point with band energies, 2 runs (8 atoms, 75 k-points): 58 s (bands at 2 k-points) and 87 s (bands at 3 k-points) on 16 vCPUs (AMD EPYC).", "Our DFT code, HSE06 single point (8 atoms, 75 k-points): 43 s on 16 vCPUs (AMD EPYC).", "Our DFT code, r²SCAN single point with band energies (8 atoms, 5×5×5 k-mesh, bands at 4 k-points): 13 s on 4 vCPUs (AMD EPYC).", "Our DFT code, r²SCAN DFPT permittivity and Born charges with their ground state (8 atoms, 4×4×4 k-mesh): 3.9 min on 16 vCPUs (AMD EPYC).", "Our DFT code, r²SCAN DFPT Γ-point phonons with their ground state (8 atoms, 4×4×4 k-mesh): 9.1 min on 16 vCPUs (AMD EPYC).", "pydefect, finite-size charge corrections, 10 runs: 2 to 3 s each on 4 vCPUs (AMD EPYC), summing to 24 s.", "Its runs, timed or not, include those on the perfect crystal, and the semilocal search for the defect's structures."]}}